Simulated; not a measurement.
{"formula": "K4HfSb2F14", "space_group": "P-1", "property": "relaxed structure and formation energy", "method": {"name": "r²SCAN", "program": "dft", "known_error": "On oxides and halides in our tests, it missed measured formation enthalpies by 0.07 eV per atom and volumes by 1% on average. Its competing phases and elements may have used any of our builds. Put on one zero, their energies agreed within 0.13 meV per atom in nine of ten, but about one magnetic run in fifty ended in another state."}, "notes": ["A learned potential took the relaxation's first steps, and DFT finished it. No distortion of lower symmetry was looked for, except any that an order of spins or orbitals brings, so the crystal may be unstable against one.", "The values with spin–orbit coupling rest on a further run, with no atom moved. All the others leave it out.", "The hull is built from a list of measured and predicted phases of these elements, in the same method. Most of those were relaxed by a learned potential and then loosely by DFT, which in a few left the potential's cell as it was.", "In our tests the cohesive energies of 22 transition metals missed by 0.4 eV per atom on average, and a compound carries its elements' errors in proportion.", "A label such as K1 counts that element's sites, in the structure's order.", "The formation energy is relative to bcc K, hcp Hf, rhombohedral Sb and F₂ molecules.", "Our list of phases has no other structure of this formula, so none was compared.", "The gap of a halide in r²SCAN is typically 25 to 35% too narrow, by our tests."], "values": {"formation_energy_eV_per_atom": -3.158, "energy_above_hull_meV_per_atom": 0, "cohesive_energy_eV_per_atom": 4.45, "band_gap_eV": 5.4, "gap_is_direct": false, "least_direct_gap_eV": 5.41, "density_g_per_cm3": 4.09, "volume_Å3_per_atom": 16.33, "magnetic_order": "none", "formation_energy_with_spin_orbit_eV_per_atom": -3.153, "band_gap_with_spin_orbit_eV": 5.36, "least_direct_gap_with_spin_orbit_eV": 5.37, "dimensions_of_bonding": 3, "is_polar": false, "nearest_neighbours_Å": {"Sb–F": 1.96, "Hf–F": 2.0, "K–F": 2.63}, "neighbours": {"K1": "11 F at 2.63 to 3.25 Å", "K2": "8 F at 2.65 to 2.93 Å", "Hf": "6 F (2 at 2.00 and 4 at 2.01 Å) [HfF₆ octahedron]", "Sb": "5 F (4 at 1.96 to 2.09 and 1 at 2.67 Å) [1 more F at 2.95 Å]", "F1 and F3": "1 Hf at 2.01 Å and 3 K at 2.72 to 3.25 Å", "F2, F6 and F7": "1 Sb at 1.96 to 2.08 Å and 3 K at 2.65 to 2.94 Å", "F4": "2 Sb at 2.09 and 2.67 Å and 2 K at 2.63 and 3.01 Å", "F5": "1 Hf at 2.00 Å and 2 K at 2.79 and 2.85 Å"}, "shortest_distances_of_other_pairs_Å": {"K–Sb": 3.7, "K–K": 3.75, "K–Hf": 3.75, "Sb–Sb": 3.94}, "lowest_mixture_of_other_formulas": [{"formula": "KSbF4", "space_group": "Pmmn", "share_of_atoms": 0.571, "formation_energy_eV_per_atom": -2.741, "structure_is_from": "the Materials Project"}, {"formula": "K2HfF6", "space_group": "C2/c", "share_of_atoms": 0.429, "formation_energy_eV_per_atom": -3.712, "structure_is_from": "the Materials Project"}], "energy_above_that_mixture_meV_per_atom": 0}, "structure": {"cell": {"a": 6.73, "b": 7.464, "c": 7.608, "alpha": 92.51, "beta": 91.84, "gamma": 115.88}, "sites": [["K", "2i", 0.15, 0.2684, 0.583], ["K", "2i", 0.2857, 0.5538, 0.1435], ["Hf", "1a", 0, 0, 0], ["Sb", "2i", 0.3964, 0.813, 0.6885], ["F", "2i", 0.0636, 0.7685, 0.054], ["F", "2i", 0.0796, 0.6235, 0.6714], ["F", "2i", 0.1517, 0.1404, 0.2313], ["F", "2i", 0.2769, 0.9368, 0.4948], ["F", "2i", 0.283, 0.1303, 0.8775], ["F", "2i", 0.4019, 0.5722, 0.813], ["F", "2i", 0.4295, 0.6619, 0.4841]], "relaxed_in": "r²SCAN", "before_relaxation": {"source": "a guess, made by putting other elements into another crystal's structure, and relaxing or resizing it with learned potentials", "space_group": "P-1", "cell": {"a": 6.724, "b": 7.484, "c": 7.66, "alpha": 92.18, "beta": 91.5, "gamma": 115.39}, "sites": [["K", "2i", 0.151, 0.266, 0.583], ["K", "2i", 0.2831, 0.5493, 0.1392], ["Hf", "1a", 0, 0, 0], ["Sb", "2i", 0.3931, 0.8112, 0.6836], ["F", "2i", 0.0703, 0.7709, 0.0507], ["F", "2i", 0.0763, 0.6245, 0.6678], ["F", "2i", 0.1419, 0.1343, 0.232], ["F", "2i", 0.2777, 0.9429, 0.4935], ["F", "2i", 0.2856, 0.1383, 0.8825], ["F", "2i", 0.4005, 0.5707, 0.8079], ["F", "2i", 0.424, 0.6605, 0.4786]]}}, "notes_on_the_results": {"notes": ["Through its 6 F, Hf shares no corner. Through its 5 F, Sb shares an edge with 1 Sb. That count leaves out K.", "The relaxed crystal is itself among the listed phases, one built by analogy with a form of K₄SnSb₂F₁₄.", "No moments survive from a start with parallel spins.", "The band gap is indirect, from Γ to the zone-boundary point k = (0.5, −0.5, 0). The least direct gap lies at the zone-boundary point k = (0.5, −0.5, 0). Here k is in the reciprocal axes of the conventional cell."]}, "run_times": {"relaxation_and_ground_state": ["The learned potential PET-MAD, first guess at the structure, which DFT may not use (21 atoms): 14 s on 4 vCPUs (AMD EPYC).", "r²SCAN single point, 2 runs (21 atoms): 14 s (36 k-points, spin-polarised) and 23 s (120 k-points) on 16 vCPUs (Intel Xeon).", "r²SCAN single point (21 atoms, 3×3×3 k-mesh): 25 s on 4 vCPUs (Intel Xeon).", "r²SCAN relaxation (21 atoms, 36 k-points, 7 steps): 24 s on 16 vCPUs (Intel Xeon).", "r²SCAN single point with band energies, 2 runs (21 atoms, 36 k-points): 5 s (bands at 45 k-points) and 22 s (bands at 140 k-points) on 16 vCPUs.", "r²SCAN+SOC single point with band energies (21 atoms, 3×3×3 k-mesh, bands at 12 k-points): 43 s on 16 vCPUs (Intel Xeon).", "Together these used 38 vCPU-minutes."]}}